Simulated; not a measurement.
{"formula": "Sr2MgSi2O7", "space_group": "P-42_1m", "property": "band gap under pressure", "method": {"name": "r²SCAN, from cells of slightly less and more volume with the shape and atoms relaxed, at 0 K", "program": "dft", "known_error": "In our tests of r²SCAN on nine mostly stiff crystals without moments, the gap's dE/d ln V was on average 1.0 eV from the measured one and its dE/dP 7 meV per GPa, though a soft crystal's error per GPa can be many times that."}, "notes": ["The remaining notes are on the crystal's structure and ground state.", "The gap in r²SCAN is typically 20 to 30% too narrow, by our tests."], "caution": "The crystal's structure or ground state is in some doubt; see the notes after the results.", "structure": {"cell": {"a": 8.013, "c": 5.163}, "sites": [["Sr", "4e", 0.1653, 0.6653, 0.492], ["Mg", "2a", 0, 0, 0], ["Si", "4e", 0.3613, 0.8613, 0.0561], ["O", "2c", 0, 0.5, 0.8369], ["O", "4e", 0.3601, 0.8601, 0.7454], ["O", "8f", 0.0794, 0.1899, 0.8019]], "relaxed_in": "r²SCAN", "starting_structure": "a measured one from the Crystallography Open Database"}, "values": {"gap_slope_with_pressure_meV_per_GPa": 53.3, "gap_slope_with_log_volume_eV": -5.04, "least_direct_gap_slope_with_log_volume_eV": -5.06, "hydrostatic_bulk_modulus_GPa": 94.5}, "measured": ["Measured: bulk modulus 107 GPa (high-pressure synchrotron X-ray diffraction)."], "ground_state": {"method": "r²SCAN", "program": "dft", "energy_above_hull_meV_per_atom": 0, "band_gap_eV": 5.26, "magnetic_order": "none"}, "notes_on_the_results": {"notes": ["With 2% less and more volume (steps of 0.02 in ln V), and the shape and atoms relaxed, the pressure changes by +1.97 and −1.81 GPa, which is a bulk modulus of 94.5 GPa. Each 1% of volume changes a by 0.31% and c by 0.39%.", "The r²SCAN gap changes by +99 meV when squeezed and by −102 meV when stretched, so dE/d ln V is −5.04 eV and dE/dP is 53.3 meV per GPa.", "The least direct gap changes by +100 meV when squeezed and by −103 meV when stretched, so its dE/d ln V is −5.06 eV and its dE/dP is 53.5 meV per GPa.", "The remaining notes are on the crystal's structure and ground state.", "Learned potentials relaxed some other structures of this formula and put them higher, and DFT didn't calculate them, so one may still be lower."]}, "run_times": {"this_property": ["r²SCAN relaxation in a fixed cell, 5 runs (24 atoms, 175 k-points): from 15 s (2 steps) to 32 s (5 steps) on 16 vCPUs (AMD EPYC), summing to 1.9 min.", "r²SCAN single point with band energies, 3 runs (24 atoms, 24 k-points, bands at 31 k-points): 7 to 14 s each on 16 vCPUs (AMD EPYC), summing to 33 s.", "Together these used 39 vCPU-minutes."]}}